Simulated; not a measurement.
{"formula": "Li2CuSbS4", "space_group": "I-42m", "property": "refractive index and optical absorption", "method": {"name": "r²SCAN by independent particles, moved to HSE06's gap, without excitons, local fields, phonons or spin–orbit coupling", "program": "dft", "known_error": "In our tests on 54 crystals with direct gaps over 1.2 eV, it missed the refractive index measured below the gap by 3% on average, while Abbe numbers were about a quarter too high, and absorption near the edge was often only half the measured."}, "notes": ["Local fields, which are strong in a molecule or a molecular ion, would lower the index most along its bonds, and can halve the birefringence. If p, d or f levels of Sb form a band edge, spin–orbit coupling mixes them, which can brighten a weak or forbidden transition, though not one that parity forbids.", "The onsets share the error of HSE06's gap. In our tests on 80 compounds of Cu or Ag, HSE06 missed the measured gap by 0.35 eV on average, and was usually too narrow.", "The remaining notes are on the crystal's structure and ground state.", "r²SCAN puts Cu's and Ag's filled d levels too high, so such a compound's gap is typically 0.6 to 1.1 eV too narrow, and can close."], "structure": {"cell": {"a": 5.409, "c": 11.281}, "sites": [["Li", "4d", 0, 0.5, 0.25], ["Cu", "2a", 0, 0, 0], ["Sb", "2b", 0, 0, 0.5], ["S", "8i", 0.245, 0.245, 0.1206]], "relaxed_in": "r²SCAN", "starting_structure": "a calculated one from the Alexandria database"}, "values": {"refractive_index_at_long_wavelengths": 2.51, "electronic_permittivity": 6.31, "refractive_index_at_589_nm": 3.27, "refractive_index_at_589_nm_by_polarisation": {"across c": 3.51, "along c": 2.74}, "birefringence_at_long_wavelengths": 0.244, "birefringence_at_589_nm": 0.774, "abbe_number": null, "onset_of_direct_absorption_at_1_per_μm_eV": 2.03, "onset_above_band_gap_eV": 0.12, "onset_of_direct_absorption_at_10_per_μm_eV": 2.23, "direct_absorption_at_589_nm_per_μm": 3.2, "efficiency_of_an_ideal_solar_cell_0.5_μm_thick_by_direct_absorption_percent": 20.9}, "ground_state": {"method": "r²SCAN", "program": "dft", "energy_above_hull_meV_per_atom": 21, "magnetic_order": "none"}, "notes_on_the_results": {"notes": ["Every transition is moved up by 0.86 eV, which makes the least direct gap 1.98 eV, as in HSE06. The band gap in HSE06 is 1.91 eV, and without phonons nothing is absorbed between the two.", "The transition across r²SCAN's least direct gap, at Γ, is weak: its Kane energy 2|p|²/m is 0.65 eV, as a mean over polarisations (0.00 across c and 2.0 along c). The first transition at that point whose mean Kane energy is 1 eV or more lies 0.06 eV higher.", "The polarisations' onsets lie close together: their spread, from where one reaches 1 per μm to where all do, is 0.05 eV.", "Up to 9 eV, the mean ε₂, smoothed by 0.1 eV, has peaks of 8.8 at 2.5 eV, 5.4 at 5.0 eV and 9.6 at 7.3 eV.", "Light of 589 nm lies above the direct gap, so the index there is the real part of a complex one, which we haven't tested and which can change fast with the wavelength. The mean index doesn't rise from 656 nm to 486, where it is 2.93 and 2.84, so it has no Abbe number.", "Sunlight (AM1.5G) offers 16.6 mA/cm² above the band gap of 1.91 eV, of which a film 500 nm thick on a mirror, with no reflection at its front, absorbs 14.1 by direct transitions. With only the radiative loss of a perfect absorber with that gap, a film's efficiency would be 20.9%."]}, "run_times": {"this_property": ["HSE06 single point with band energies (8 atoms, 5×5×5 k-mesh, bands at 5 k-points): 69 s on 16 vCPUs (Intel Xeon).", "r²SCAN single point with independent-particle optics (8 atoms, 5×5×5 k-mesh, 65 bands, k·p interpolation between the k-points): 18 s on 4 vCPUs (AMD EPYC).", "r²SCAN single point with independent-particle optics (8 atoms, 5×5×5 k-mesh, 1 k-point for the optics, 12 empty bands): 6 s on 4 vCPUs (AMD EPYC).", "Together these used 20 vCPU-minutes."]}}